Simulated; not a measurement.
{"formula": "Ca2InAl", "space_group": "Fm-3m", "property": "relaxed structure and formation energy", "method": {"name": "r²SCAN", "program": "dft", "known_error": "On alloys and other crystals with few anions or none in our tests, it missed measured formation enthalpies by 0.05 eV per atom and volumes by 1.5% on average. Its competing phases and elements may have used any of our builds. Put on one zero, their energies agreed within 0.13 meV per atom in nine of ten, but about one magnetic run in fifty ended in another state."}, "notes": ["A learned potential took the relaxation's first steps, and DFT finished it. No distortion of lower symmetry was looked for, except any that an order of spins or orbitals brings, so the crystal may be unstable against one.", "The hull is built from a list of measured and predicted phases of these elements, in the same method. Most of those were relaxed by a learned potential and then loosely by DFT, which in a few left the potential's cell as it was.", "The states at the Fermi level are averaged over about 0.1 eV.", "The formation energy is relative to fcc Ca, tetragonal In and fcc Al.", "Our list of phases has no other structure of this formula, so none was compared."], "values": {"formation_energy_eV_per_atom": -0.386, "energy_above_hull_meV_per_atom": 72, "cohesive_energy_eV_per_atom": 2.93, "band_gap_eV": 0.0, "states_at_fermi_level_per_eV_per_atom": 0.44, "unenhanced_sommerfeld_coefficient_mJ_per_K2_per_mol_of_atoms": 1.05, "density_g_per_cm3": 3.42, "volume_Å3_per_atom": 26.95, "magnetic_order": "none", "dimensions_of_bonding": 3, "is_polar": false, "nearest_neighbours_Å": {"Ca–Al": 3.27, "Ca–In": 3.27}, "neighbours": {"Ca": "4 In at 3.27 Å, 4 Al at 3.27 Å and 6 Ca at 3.78 Å", "In": "8 Ca at 3.27 Å [cube]", "Al": "8 Ca at 3.27 Å [cube]"}, "shortest_distances_of_other_pairs_Å": {"In–Al": 3.78}, "lowest_mixture_of_other_formulas": [{"formula": "CaAl2", "space_group": "Fd-3m", "share_of_atoms": 0.375, "formation_energy_eV_per_atom": -0.363, "structure_is_from": "the Materials Project"}, {"formula": "Ca2In", "space_group": "Pnma", "share_of_atoms": 0.375, "formation_energy_eV_per_atom": -0.468, "structure_is_from": "the Materials Project"}, {"formula": "CaIn", "space_group": "I4/mmm", "share_of_atoms": 0.25, "formation_energy_eV_per_atom": -0.586, "structure_is_from": "the Materials Project"}], "energy_above_that_mixture_meV_per_atom": 72}, "structure": {"cell": {"a": 7.555}, "sites": [["Ca", "8c", 0.25, 0.25, 0.25], ["In", "4a", 0, 0, 0], ["Al", "4b", 0.5, 0.5, 0.5]], "relaxed_in": "r²SCAN", "before_relaxation": {"source": "a calculated one from the Alexandria database", "space_group": "Fm-3m", "cell": {"a": 7.571}, "sites": [["Ca", "8c", 0.25, 0.25, 0.25], ["In", "4a", 0, 0, 0], ["Al", "4b", 0.5, 0.5, 0.5]]}}, "notes_on_the_results": {"notes": ["The relaxed crystal is itself among the listed phases, one built by analogy with a form of Ca₂TlIn.", "No lower state came from starting with parallel or opposed spins."]}, "run_times": {"relaxation_and_ground_state": ["The learned potential PET-MAD, first guess at the structure, which DFT may not use (4 atoms): 11 s on 4 vCPUs (AMD EPYC).", "r²SCAN single point, 8 runs: from 4 s (4 atoms, 432 k-points, light settings) to 11 s (8 atoms, 256 k-points, spin-polarised, light settings) on 4 vCPUs (Intel Xeon), summing to 58 s.", "r²SCAN relaxation, 2 runs (4 atoms, 4 steps): 8 s (7×7×7 k-mesh) and 14 s (2,000 k-points) on 4 vCPUs (Intel Xeon).", "r²SCAN single point with band energies (4 atoms, 432 k-points, bands at 72 k-points): 9 s on 4 vCPUs (Intel Xeon).", "Together these used 6.7 vCPU-minutes."]}}